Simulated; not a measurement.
{"title": "Dissociative adsorption, on Mo(110), with half a layer of O in threefold hollows (2×1): Hf(NMe₂)₄ dissociates at its bond to NMe₂", "sort": "dissociative adsorption", "process": "Steps of this sort occur in chemical vapour and atomic layer deposition. These molecules and this surface are one of many combinations that were calculated for comparison, and need not be a working process.", "equation": "Hf(NMe₂)₄ → Hf(NMe₂)₃* + NMe₂*", "notation": "A star marks what is bound to the surface. NMe₂ is dimethylamido.", "surface": "Mo(110), with half a layer of O in threefold hollows (2×1)", "molecules": ["Hf(NMe₂)₄, tetrakis(dimethylamido)hafnium (TDMAH)"], "series": [{"series": "on several surfaces: Hf(NMe₂)₄ dissociates at its bond to NMe₂", "what_changes": "the surface", "here": "Mo(110), with half a layer of O in threefold hollows (2×1)"}, {"series": "on Mo(110), with half a layer of O in threefold hollows (2×1): M(NMe₂)₄ dissociates at its bond to NMe₂", "what_changes": "the central atom M", "here": "Hf"}, {"series": "on Mo(110), with half a layer of O in threefold hollows (2×1): HfL₄ dissociates at its bond to L", "what_changes": "the ligand L", "here": "NMe₂"}], "method": {"slab": "The slab was cut from the bulk crystal, with 4 atomic layers. The lowest 2 are held at the bulk's places. The cell has r²SCAN+rVV10's own lattice constants. The pattern of O is borrowed from W(110). For this record DFT relaxed all but the 32 held atoms of the slab's 72 (Mo₆₄O₈), in a periodic cell of 10.89 by 10.89 Å at 109° (1.12 nm²) that is 30 Å high.", "dft": "Plane-wave PAW DFT in our DFT code, with a cutoff of 540 eV (around which the plane waves fade out), a 3×3 mesh of k-points centred on Γ, Gaussian smearing of 0.2 eV and a dipole correction. Each gas is one molecule in a box, at the same cutoff. Structures were converged on r²SCAN+rVV10's own forces, to 0.03 eV/Å unless a doubt says otherwise, by our optimiser, in which a learned potential only chooses the next point. Each energy is then a single point with a search for lower electronic states, magnetic ones included. The values in rev-vdW-DF2 and RPBE are such single points on r²SCAN+rVV10's structures, and not those methods' own minima or saddles. RPBE has no dispersion term, so can put a state that dispersion binds, as it does a large adsorbed molecule, far too high.", "search": "Paths were searched with the potential PET-MAD (PET-MAD-S 1.6, learned from r²SCAN without spin), with D3(BJ) added. From 18 choices of reacting atoms it relaxed 224 poses with the bonds half made, tried to climb from 32 of them to saddles, and drove the bonds from 20 other starts, and found 34 paths, repeats included. The choices were of these sorts: with the molecule's Hf brought to an O atom bonded to three Mo, and its N to a Mo atom bonded to ten Mo and one O; with the molecule's Hf brought to an O atom bonded to three Mo, and its N to a Mo atom bonded to ten Mo and two O; over one Mo atom; with the molecule's Hf brought to a Mo atom bonded to ten Mo and one O, and its N to a Mo atom bonded to ten Mo and one O; with the molecule's Hf brought to a Mo atom bonded to ten Mo and two O, and its N to a Mo atom bonded to ten Mo and one O; with the molecule's Hf brought to a Mo atom bonded to ten Mo and one O, and its N to a Mo atom bonded to ten Mo and two O; with only the ligand brought to a Mo atom bonded to ten Mo and one O. A second learned potential made 192 further searches for saddles and relaxed 200 poses of the adsorbed gas. 7 of the lowest paths were then tried in DFT. The record gives one that runs downhill from the gas if there is one, and otherwise the lowest, preferring those without side reactions. A lower path, or another reaction altogether, may exist. Any barrier between the gas and the path's start wasn't searched for in DFT.", "warnings": "The optimiser's points go through the program's interface for dynamics, which can warn of a trajectory's energy whenever the search jumps to an unrelated structure. A real change of electronic state at a given structure shows against its single point, and is then listed as a doubt."}, "known_errors": ["This sort of step missed our check against measurements. Against 10 barriers from the gas to the dissociation of H₂, CH₄ and NH₃ on elemental metals, derived from experiments, r²SCAN+rVV10 was off by 0.34 eV on average (55% of their mean size), and too low in 9. Of 24 differences over 0.3 eV between those cases, r²SCAN+rVV10 had the right sign in 24, and was off by 0.26 eV (35%) on average. Most of the references are for a rigid face, where ours relaxes. That of H₂ on Ru is on the way in from the gas, where ours is a later saddle. No precursor was checked.", "In 97 random steps of this kind, searched with one potential, a second search with twice the tries found a path more than 0.1 eV lower, or one with no barrier, in 16, where barriers averaged 0.9 eV. Three slower ones hadn't ended, and neither search can find a mechanism that wasn't among its routes.", "On our structures, mostly of non-metals, VASP's single points repeated 133 of r²SCAN+rVV10's barriers to 0.008 eV on average (1% of their mean size), and 159 reaction energies to 0.012 eV (1%). A finer k-mesh moved such values by under 0.01 eV on average (under 1%), and by 0.17 eV at most.", "Energies are electronic ones, extrapolated to no smearing, with no zero-point, thermal or entropy terms and no spin–orbit coupling. They hold for this slab and coverage, and the slab's size wasn't varied for this case."], "doubts": ["Some of these results are doubtful; see the notes after them."], "reacting_bonds": {"site_and_mechanism": "with the molecule's Hf brought to an O atom bonded to three Mo, and its N to a Mo atom bonded to ten Mo and two O", "bonds_to_break": ["Hf73–N75"], "pairs_that_the_search_drew_together": ["Hf73–O65", "N75–Mo54"]}, "outcome": "No saddle was found, and the barrier is unknown. The path that ran downhill began 0.24 eV above the reactants apart, and the way there wasn't calculated.", "values": [{"quantity": "barrier", "definition": "No saddle was found, in r²SCAN+rVV10. The other methods didn't test that.", "eV": null}, {"quantity": "reaction energy", "definition": "The energy of the path's end less that of the reactants apart. It's negative where the step releases energy. The product is the minimum in which this path ends, and may not be the lowest.", "eV": {"r²SCAN+rVV10": -3.51, "rev-vdW-DF2": -2.92, "RPBE": 0.56}, "agreement": "The slab's 2 methods with dispersion agree on the sign, and span 0.59 eV, or 17% of r²SCAN+rVV10's value. RPBE, without dispersion, has the opposite sign to r²SCAN+rVV10."}, {"quantity": "reaction energy to the lowest product found", "definition": "The same equation's energy, to the lowest product of a separate search over sites and conformers, which a learned potential proposed and DFT relaxed. No path to that product was calculated. This case's series take this value. Its route or site, before it relaxed: with the molecule's Hf brought to a Mo atom bonded to ten Mo and two O, and its N to a Mo atom bonded to ten Mo and one O. In it Hf73 is bonded to N93, N75, O71, N102, O72, Mo60, Mo64 and Mo59; N84 is bonded to C85, C83, Mo51 and Mo63.", "eV": {"r²SCAN+rVV10": -3.79, "rev-vdW-DF2": -3.26, "RPBE": 0.03}, "agreement": "The slab's 2 methods with dispersion agree on the sign, and span 0.53 eV, or 14% of r²SCAN+rVV10's value."}], "notes": ["DFT's first path began at +0.24 eV from the reactants apart in r²SCAN+rVV10, had no saddle, and left the barrier unknown. It then tried the proposed paths that have saddles. That gave a path whose saddles and end reach -3.51 eV, and whose last energy, with any further reactions, is -3.51 eV. It was less sound or not clearly better, so this record gives the first. The first's last energy is -3.51 eV."], "states": {"about": "All of these are r²SCAN+rVV10's, unless a key names another method. An atom's number is its place in the cell, and a bonded neighbour is any atom within about 1.3 times the sum of the covalent radii, which at a saddle can be a mere contact. Energies count from the surface before the step, with any arriving gas far away. Where a molecule has no bound empty level, its LUMO is a state of its box. A d band's centre is taken from 10 eV below the Fermi level to 5 eV above. The dipole is the whole cell's, and is positive where its positive end is on top.", "in_order": [{"state": "the surface before the step", "is": "a minimum", "bonded_neighbours_Å": {"Mo54": "O65 2.04, O66 2.05, 10 Mo at 2.60 to 3.17", "O65": "Mo49 2.02, Mo54 2.04, Mo53 2.05"}, "bader_charges_e": {"Mo54": 0.62, "O65": -1.09}, "work_function_eV": 5.17, "d_band_centres_from_the_fermi_level_eV": {"Mo54": -0.45}, "dipole_e_Å": -0.25}, {"state": "the arriving gas", "is": "a molecule of HfC₈H₂₄N₄", "lengths_Å": {"Hf73–N75": 2.03}, "bonded_neighbours_Å": {"Hf73": "N75 2.03, N93 2.03, N102 2.04, N84 2.04", "N75": "C76 1.44, C74 1.45, Hf73 2.03"}, "bader_charges_e": {"Hf73": 2.4, "N75": -1.27}, "homo_lumo_gap_eV": {"r²SCAN+rVV10": 4.44}}, {"state": "the path's start", "is": "no minimum, but the point from which DFT's free relaxation began, as the potential's search placed it", "energy_eV": 0.24, "lengths_Å": {"Hf73–N75": 2.09, "Hf73–O65": 4.45, "N75–Mo54": 4.38}}, {"state": "the path's end", "is": "a minimum", "energy_eV": -3.51, "lengths_Å": {"Hf73–N75": 3.32, "Hf73–O65": 2.14, "N75–Mo54": 2.24}, "bonded_neighbours_Å": {"Mo54": "O66 2.07, O65 2.18, N75 2.24, 10 Mo at 2.55 to 3.25, Hf73 3.23", "O65": "Mo49 2.11, Mo53 2.13, Mo54 2.18, Hf73 2.14", "Hf73": "N93 2.05, N102 2.05, N84 2.18, O65 2.14, O66 2.18, Mo50 3.12, Mo54 3.23, Mo49 3.44", "N75": "C76 1.47, C74 1.47, Mo58 2.13, Mo54 2.24"}, "bader_charges_e": {"Mo54": 0.72, "O65": -1.24, "Hf73": 2.46, "N75": -1.16, "sum over the atoms from the gas": 0.33}, "work_function_eV": 3.73, "dipole_e_Å": 0.64, "other_bonds_since_the_reactants": "Mo49–Hf73, Mo50–Hf73, Mo50–N84, Mo54–Hf73, Mo58–N75 and O66–Hf73 formed"}]}, "structures": {"about": "Positions in Å of the reacting groups and the atoms that hold them, with the vacuum along +z. The slab is periodic in its plane, so two bonded atoms may be printed a cell apart. The minima and saddles are r²SCAN+rVV10's.", "the path's start": "Mo49 3.52 5.22 12.64; Mo50 2.61 7.78 12.65; Mo53 6.37 5.11 12.71; Mo54 5.47 7.67 12.72; Mo58 8.06 7.78 12.64; O65 4.93 6.04 13.83; O66 4.02 8.62 13.83; Hf73 4.60 7.35 18.07; C74 7.30 7.06 17.30; N75 6.26 8.05 17.01; C76 6.75 9.41 17.21; H77 8.30 7.48 17.12; H78 7.33 6.72 18.35; H79 7.19 6.17 16.67; H80 6.74 9.71 18.26; H81 6.14 10.13 16.65; H82 7.79 9.52 16.88; C83 1.91 8.82 17.49; N84 2.65 7.57 17.41; C85 1.77 6.43 17.62; H86 1.79 9.17 18.53; H87 2.40 9.62 16.92; H88 0.90 8.71 17.10; H89 2.25 5.50 17.31; H90 0.84 6.54 17.04; H91 1.46 6.32 18.67; C92 5.53 4.30 18.43; N93 4.76 5.47 18.80; C94 3.96 5.24 19.99; H95 6.01 4.43 17.46; H96 4.88 3.41 18.37; H97 6.31 4.08 19.17; H98 3.38 6.13 20.25; H99 3.25 4.41 19.87; H100 4.60 5.01 20.86; C101 5.00 8.41 21.02; N102 4.67 8.63 19.63; C103 4.37 10.02 19.36; H104 5.27 7.37 21.20; H105 5.85 9.03 21.33; H106 4.16 8.66 21.69; H107 4.20 10.18 18.29; H108 3.46 10.35 19.88; H109 5.19 10.68 19.65", "the path's end": "Mo49 3.50 5.26 12.64; Mo50 2.54 7.72 12.79; Mo53 6.33 5.09 12.69; Mo54 5.53 7.70 12.82; Mo58 8.08 7.72 12.74; O65 4.92 5.98 14.02; O66 4.12 8.63 14.01; Hf73 3.89 7.08 15.53; C74 7.32 6.78 15.49; N75 6.96 7.85 14.55; C76 7.06 9.10 15.31; H77 8.36 6.90 15.82; H78 6.68 6.81 16.38; H79 7.23 5.78 15.04; H80 6.56 8.99 16.27; H81 6.53 9.93 14.80; H82 8.10 9.39 15.46; C83 1.56 9.12 15.62; N84 1.85 7.75 15.14; C85 0.90 6.88 15.87; H86 1.63 9.16 16.71; H87 2.26 9.84 15.21; H88 0.54 9.41 15.34; H89 1.02 5.83 15.60; H90 -0.14 7.18 15.67; H91 1.07 6.99 16.95; C92 3.76 4.00 16.29; N93 3.56 5.39 16.65; C94 2.91 5.46 17.94; H95 4.37 3.91 15.40; H96 2.81 3.48 16.13; H97 4.29 3.47 17.10; H98 2.76 6.49 18.26; H99 1.93 4.96 17.93; H100 3.51 4.95 18.71; C101 5.12 7.80 18.31; N102 4.49 8.28 17.08; C103 4.38 9.73 17.13; H104 5.21 6.72 18.31; H105 6.13 8.23 18.43; H106 4.54 8.11 19.19; H107 4.10 10.14 16.16; H108 3.63 10.05 17.87; H109 5.33 10.20 17.42"}, "notes_on_the_results": {"doubts": ["Off the path, the search met a minimum at -3.36 eV in r²SCAN+rVV10, in which bonds have already changed (Mo49–Hf73, Mo53–Hf73, Mo53–N93, Mo57–N93 and O68–Hf73 formed, and Hf73–N93 lengthened by over a fifth). So there may be an easier way, and no value counts from it.", "One of the potential's lowest adsorbed complexes reacted as DFT relaxed it, by this step or another, so there may be a way with no barrier, or a deeper well before the saddle."]}, "run_times": ["search for the step's paths with the learned potential PET-MAD and D3(BJ) (109 atoms): 3,561 s on 16 vCPUs (AMD EPYC).", "first guesses at the step's saddles with the learned potential PET-MAD and D3(BJ) (109 atoms): 589 s on 16 vCPUs (AMD EPYC).", "searches for saddles and their ends with a learned potential, and not DFT, 3 runs (109 atoms): 29 to 467 s each on one shared H100.", "turning groups about their bonds, with no energies: 4 s on 4 vCPUs (AMD EPYC).", "relaxations with a learned potential, and not DFT, 2 runs (109 atoms): 57 to 84 s each on one shared H100.", "checks of the proposed structures with the learned potential PET-MAD and D3(BJ), 2 runs (109 atoms): 31 to 187 s each on 8 vCPUs (AMD EPYC).", "r²SCAN+rVV10 relaxation in our DFT code, with the learned potential PET-MAD choosing the steps, 18 runs (72 to 109 atoms): 118 to 1,046 s each on 16 vCPUs (AMD EPYC, Intel Xeon).", "r²SCAN+rVV10 single point in our DFT code, with a search for lower electronic states, 22 runs (72 to 109 atoms): 640 to 2,912 s each on 16 vCPUs (AMD EPYC, Intel Xeon).", "r²SCAN+rVV10 relaxation of a molecule in our DFT code, with the learned potential PET-MAD choosing the steps (37 atoms): 97 s on 16 vCPUs (AMD EPYC).", "r²SCAN+rVV10 single point of a molecule in our DFT code, with a search for lower electronic states (37 atoms): 53 s on 16 vCPUs (AMD EPYC).", "r²SCAN+rVV10 search for saddles and their ends in our DFT code, with the learned potential PET-MAD choosing the steps, 2 runs (109 atoms): 6,754 to 32,258 s each on 16 vCPUs (Intel Xeon).", "search for the lowest product with the learned potential PET-MAD and D3(BJ) (109 atoms): 753 s on 16 vCPUs (AMD EPYC).", "rev-vdW-DF2 single point in our DFT code, with a search for lower electronic states, 4 runs (72 to 109 atoms): 315 to 630 s each on 16 vCPUs (AMD EPYC, Intel Xeon).", "RPBE single point in our DFT code, with a search for lower electronic states, 4 runs (72 to 109 atoms): 341 to 1,412 s each on 16 vCPUs (AMD EPYC, Intel Xeon).", "rev-vdW-DF2 single point of a molecule in our DFT code, with a search for lower electronic states (37 atoms): 39 s on 16 vCPUs (AMD EPYC).", "RPBE single point of a molecule in our DFT code, with a search for lower electronic states (37 atoms): 22 s on 16 vCPUs (AMD EPYC).", "rev-vdW-DF2 single points on 2 structures in our DFT code, with a search for lower electronic states, 2 runs (109 atoms): 1,490 to 1,778 s each on 16 vCPUs (Intel Xeon).", "RPBE single points on 2 structures in our DFT code, with a search for lower electronic states, 2 runs (109 atoms): 1,101 to 1,168 s each on 16 vCPUs (Intel Xeon).", "r²SCAN+rVV10 force constants by finite differences in our DFT code, 8 runs (37 to 109 atoms): 322 to 13,896 s each on 16 vCPUs (AMD EPYC, Intel Xeon)."]}